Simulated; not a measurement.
{"formula": "YNiSb", "space_group": "F-43m", "property": "each d shell's own U and V, and the gap and moments with them", "method": {"name": "linear response for U and V, starting from the crystal as relaxed in r²SCAN", "program": "dft", "settings": {"element": "Ni"}, "run_in": "PBEsol+U+V", "as_run": ["The DFT code calculated U and V by linear response in PBEsol, without spin and with no atom moved, and repeated that until they were self-consistent."], "by_quantity": ["band gap: PBEsol with its own U and V"], "in_general": "U, the repulsion within a d shell, and V, that with the ligands' p shells, come from their occupations' response to shifted levels, self-consistently in PBEsol, on the ground state's structure and magnetic order. A U belongs to its functional and orbitals, here the 2+ ions'. Gaps missed measured ones by 0.7 eV on average. A 3d oxide's valence top can be falsely O p, as in LiCoO₂. The DFT code calculates the states, their responses and each U and V. Our own scripts take means, gaps and orbitals' shares from its outputs, and the middle of any V that it gives only as a range.", "caveats": ["U and V are calculated, but the orbitals on which they act were chosen here partly for giving gaps nearer to some measured ones, perhaps including this crystal's."]}, "notes": ["The DFT code calculated U and V by linear response in PBEsol, without spin and with no atom moved, and repeated that until they were self-consistent.", "The d shell is full on Ni, which gets no U, since a full shell barely responds."], "values": {"mean_U_by_linear_response_in_eV": null, "mean_V_to_the_ligands_by_linear_response_in_eV": null, "band_gap_by_PBEsol+U+V_in_eV": 0.2, "largest_moment_of_an_atom_by_PBEsol+U+V_in_μB": 0, "d_share_of_the_valence-band_top_by_PBEsol+U+V_in_%": 69}, "structure": {"cell": {"a": 6.33}, "sites": [["Y", "4a", 0, 0, 0], ["Ni", "4c", 0.25, 0.25, 0.25], ["Sb", "4b", 0.5, 0.5, 0.5]], "relaxed_in": "r²SCAN", "starting_structure": "a measured one from the Crystallography Open Database"}, "notes_on_the_results": {"notes": ["U: Y 2.28 eV. V: Y–Sb 0.20 eV at 3.17 Å.", "Occupations of the natural d orbitals, out of 1: Y, 1.75 electrons, 0.17 × 5 of each spin.", "Band gap: U and V give 0.20 eV, the same U alone gives 0.18 eV, and plain PBEsol gives 0.26 eV.", "Within 0.3 eV of the k-mesh's band edges, the valence band is 62% Y d, 19% Sb p and 7% Ni d, and the conduction band 44% Ni d, 32% Y d and 12% Sb p. Here d is counted on the 2+ ions' orbitals."]}, "run_times": {"this_calculation": ["PBEsol+U+V self-consistent Hubbard parameters by DFPT with ground states and bands (3 atoms, 6×6×6 k-mesh, 2×2×2 q-mesh): 40 s on 4 vCPUs (AMD EPYC)."]}}